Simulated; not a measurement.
{"formula": "Pa2ClF8", "space_group": "C2/m", "property": "band gap", "method": {"name": "HSE06, without phonons or spin–orbit coupling", "program": "dft", "known_error": "In our tests HSE06 and r²SCAN disagreed on which magnets are half-metals, as on Co₂MnSi and Co₂FeSi, and we have no test of one spin's gap against measurement."}, "notes": ["HSE06 exaggerates a metal's splitting of the spins, and can make a half-metal of one that really has no such gap, or no moments.", "The calculation keeps the crystal's symmetry, so it could miss a gap that needs orbitals or charges to order, or atoms to pair.", "The remaining notes are on the crystal's structure and ground state.", "Few compounds of Pa have been made, so a missing competing phase is likelier than usual.", "A partly filled 5f shell has several states in r²SCAN, and a calculation can end in one that is up to 0.1 eV per atom above the lowest, with another gap and another ranking of the magnetic orders.", "r²SCAN can give a metal moments that are too large, or that the real one lacks, and can choose the wrong order."], "caution": "The crystal's structure or ground state is in some doubt; see the notes after the results.", "values": {"band_gap_eV": 0.0, "gap_of_one_spin_eV": 5.18, "sizes_of_the_largest_moments_within_atomic_spheres_μB": {"Pa": 0.38}}, "structure": {"cell": {"a": 9.216, "b": 7.095, "c": 7.491, "beta": 113.9}, "sites": [["Pa", "4i", 0.1695, 0, 0.4017], ["Cl", "2a", 0, 0, 0], ["F", "4i", 0.1029, 0, 0.6621], ["F", "4i", 0.3462, 0, 0.3069], ["F", "8j", 0.1371, 0.3074, 0.3562]], "relaxed_in": "r²SCAN", "starting_structure": "a calculated one from the Alexandria database"}, "ground_state": {"method": "r²SCAN", "program": "dft", "energy_above_hull_meV_per_atom": 99, "band_gap_eV": 0.0, "band_gap_with_spin_orbit_eV": 0.0, "magnetic_order": "ferromagnetic", "kind_of_order_is_decided_in_this_method": false}, "notes_on_the_results": {"notes": ["The bands touch, cross or nearly do, so any gap is under 0.05 eV.", "The band edges aren't followed once the gap has closed, so how far the bands overlap or have crossed is unknown.", "It is a half-metal in HSE06: the minority spin has a gap of 5.18 eV, with the Fermi level about 3.4 eV above the gap's lower edge.", "In r²SCAN it is a half-metal too.", "The remaining notes are on the crystal's structure and ground state.", "The ground state's moments on protactinium are the spins alone, without the orbital moments that spin–orbit coupling brings. The real moments on protactinium, and their order, may be quite different, or they may vanish.", "The magnetic order is undecided, since the lowest states are too close to rank with confidence.", "The ground state's Fermi level lies about 0.2 eV above a gap of about 2.7 eV, with 1 electron between them for every 11 atoms, and about 0.2 eV below a gap of about 0.4 eV, with 1 hole between them for every 11 atoms. r²SCAN puts the filled 5f levels of protactinium too high and the empty ones too low, which can close a gap, and then makes its magnetic order unreliable. Such salts are usually insulators, so the real crystal may well have a gap."]}, "run_times": {"this_property": ["HSE06 single point with band energies, 2 runs (11 atoms, 75 k-points, bands at 9 k-points, spin-polarised): 6.0 to 64 min each on 16 vCPUs (Intel Xeon).", "PBEsol+U single point, 3 runs (11 atoms, 12 k-points, spin-polarised): 11 to 25 s each on 4 vCPUs (Intel Xeon), summing to 57 s.", "PBEsol+U search for the lowest filling of the orbitals (11 atoms, 12 k-points, spin-polarised, light settings): 1.8 min on 4 vCPUs (Intel Xeon).", "Together these used 19 vCPU-hours."]}}